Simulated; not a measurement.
{"formula": "In2(C2O4)(SeO3)2·4H2O", "space_group": "P-1", "property": "surface energy and band edges", "of": {"face": "(1 -2 0)", "termination": "2 H, with O at 0.38 Å, O at 1.51 Å and SeH at 1.97 Å beneath it as cut"}, "method": {"name": "r²SCAN+rVV10 on a slab", "program": "dft"}, "notes": ["The cut isn't flat, but goes round some atoms.", "The slab is bare and stoichiometric. A learned potential (PET-OMat) chose its cut and starting positions, from which r²SCAN+rVV10 relaxed it.", "The remaining notes are on the crystal's structure and ground state.", "The gap in r²SCAN+rVV10 is typically 20 to 30% too narrow, by our tests."], "caution": "Some of these results are doubtful; see the notes after them.", "structure": {"cell": {"a": 5.192, "b": 6.742, "c": 9.393, "alpha": 102.73, "beta": 102.87, "gamma": 105.68}, "sites": [["In", "2i", 0.1153, 0.0386, 0.3283], ["H", "2i", 0.1303, 0.6825, 0.7639], ["H", "2i", 0.1127, 0.4807, 0.908], ["H", "2i", 0.1969, 0.7042, 0.6075], ["H", "2i", 0.3808, 0.6902, 0.9914], ["C", "2i", 0.1476, 0.0824, 0.0182], ["Se", "2i", 0.4629, 0.6618, 0.3556], ["O", "2i", 0.0504, 0.6983, 0.6612], ["O", "2i", 0.1868, 0.6356, 0.9269], ["O", "2i", 0.2193, 0.1333, 0.9078], ["O", "2i", 0.2141, 0.1398, 0.5934], ["O", "2i", 0.2332, 0.7638, 0.2671], ["O", "2i", 0.2971, 0.1545, 0.1546], ["O", "2i", 0.4586, 0.7252, 0.5411]], "relaxed_in": "r²SCAN+rVV10", "starting_structure": "a calculated one from the Materials Project", "slab": {"atoms": 112, "thickness_A": 12.5, "surface_cell": {"a": 9.39, "b": 10.74, "gamma": 69.3}}}, "values": {"surface_energy_J_per_m2": null, "ionisation_energy_eV": null, "electron_affinity_eV": null}, "ground_state": {"method": "r²SCAN+rVV10", "program": "dft", "energy_above_hull_meV_per_atom": 37, "magnetic_order": "none"}, "notes_on_the_results": {"notes": ["More than 3.5 Å below the face, neighbouring atoms move 0.8 Å against each other as the slab relaxes, so it may no longer be a piece of this crystal. So its figures are unreliable, and none is given as a value.", "The cut breaks 2.1 In–O (2.11 Å) bonds per nm², besides 2.1 H–O (1.60 Å) contacts and 2.1 H···O (1.61 Å) hydrogen bonds, for the two new faces together."], "on_the_method": {"known_error": "None applies, since it gives no value."}}, "run_times": {"this_property": ["The learned potential PET-OMat, first guess at the structure, which DFT may not use (28 atoms): 11 s on 4 vCPUs (Intel Xeon).", "The learned potential PET-OMat, screening and relaxations of candidate slabs, 4 runs: from 6.0 min (at most 200 atoms, 1 face) to 14 min (at most 128 atoms, 14 faces) on 16 vCPUs, summing to 33 min.", "r²SCAN+rVV10 relaxation in a fixed cell, 6 runs (cell with vacuum): from 26 s (84 atoms, 8 k-points, 5 steps) to 1.9 min (112 atoms, 4 k-points, 16 steps) on 16 vCPUs (AMD EPYC), summing to 5.5 min.", "r²SCAN+rVV10 single point, 11 runs: from 5 s (28 atoms, 48 k-points) to 32 s (112 atoms, 6 k-points, cell with vacuum) on 16 vCPUs (AMD EPYC), summing to 2.9 min.", "r²SCAN+rVV10 single point with band energies, 4 runs: from 4 s (28 atoms, 24 k-points, bands at 1 k-point) to 41 s (84 atoms, 12 k-points, bands at 22 k-points, cell with vacuum) on 16 vCPUs (AMD EPYC), summing to 80 s.", "HSE06 single point with band energies (28 atoms, 24 k-points, bands at 4 k-points): 17 s on 16 vCPUs (AMD EPYC).", "HSE06 single point, 2 runs (56 atoms, 6 k-points, cell with vacuum): 55 to 59 s each on 16 vCPUs.", "Together these used 12 vCPU-hours.", "These runs were for 4 cuts of its faces together."]}}